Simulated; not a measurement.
{"formula": "RhAs", "space_group": "Pnma", "property": "orbital make-up of the electronic states", "method": {"name": "r²SCAN, with Löwdin's projections of the states", "program": "our DFT code", "known_error": "In our tests on 61 crystals, our DFT code and VASP agreed within 0.05 eV on a centre and 1 point on a share nine times in ten, but another choice of orbitals often changes a share by 10 to 60% of itself, and typically moves a centre by 0.1 eV, or by 0.3 for an early metal's d and 0.7 for a metal's p."}, "notes": ["Our DFT code projects the states on free atoms' orbitals, made orthogonal by Löwdin's method, and our own script averages over energy, so counts and shares are approximate.", "A shell's centre is the mean energy of the middle 80% of its filled states, over all its element's atoms, and its marks are the means around their 10% and 90% points. Its count includes its share of the bonds, so a formally empty shell has one too.", "Energies are from the Fermi level, and states are counted down to −12 eV, or −17 for As 4s and As 4p. A shell may have gaps between its marks, so its centre is a mean and needn't be a level. Weight in a distant band can pull a mark far out, and the centre too.", "Densities of states are of both spins, and are converged to about 5%, except beside narrow peaks and in dips. Those at the Fermi level are averaged over about 0.1 eV, so beside a steep edge they take in its tail.", "The rest of the states lies in shells that aren't named, such as most elements' outer s, or in no orbital, as between the atoms. Most metals' empty p shells aren't projected on, so their neighbours' counts and shares take in part of that weight."], "structure": {"cell": {"a": 5.674, "b": 3.613, "c": 6.091}, "sites": [["Rh", "4c", -0.0007, 0.25, 0.1954], ["As", "4c", 0.1969, 0.25, 0.586]], "relaxed_in": "r²SCAN", "starting_structure": "a measured one from the Crystallography Open Database"}, "values": {"filled_shells": {"Rh 4d": {"electrons_per_atom": 8.2, "centre_eV": -3.3, "lower_mark_eV": -5.7, "upper_mark_eV": -1.4}, "As 4s": {"electrons_per_atom": 1.6, "centre_eV": -12.29, "lower_mark_eV": -13.7, "upper_mark_eV": -7.0}, "As 4p": {"electrons_per_atom": 3.3, "centre_eV": -4.92, "lower_mark_eV": -7.1, "upper_mark_eV": -1.8}}, "states_at_the_fermi_level_per_eV_per_atom": 0.43, "mean_states_per_eV_per_atom_in_ranges_from_the_fermi_level": {"−1.5 to 0 eV": 0.41, "−0.3 to 0 eV": 0.36, "0 to 0.3 eV": 0.5, "0 to 1.5 eV": 0.56}, "shares_at_the_fermi_level_percent": {"Rh 4d": 65, "As 4p": 23, "As 4s": 9, "the rest": 3}, "states_at_the_fermi_level_per_eV_per_atom_of_its_element": {"Rh 4d": 0.56, "As 4s": 0.075, "As 4p": 0.2}}, "ground_state": {"method": "r²SCAN", "program": "our DFT code", "energy_above_hull_meV_per_atom": 23, "magnetic_order": "none"}, "notes_on_the_results": {"notes": ["Within 1.5 eV of the Fermi level the density of states, per eV and atom and averaged over about 0.1 eV, is highest (1.32) at the lower end of that range. Within 1.5 eV of the Fermi level it is lowest (0.20) at −0.75 eV."]}, "run_times": {"this_property": ["Our DFT code, r²SCAN single point with density of states (8 atoms, 360 k-points, 2,376-point k-mesh for the density of states): 28 s on 16 vCPUs (Intel Xeon)."]}}